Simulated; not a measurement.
{"formula": "K2Np2HfSe6", "space_group": "C2/m", "property": "effective masses", "method": {"name": "r²SCAN+rVV10 without spin–orbit coupling or phonons, as the bare bands' conductivity masses, averaged over each edge's carriers at 300 K", "program": "The DFT code and BoltzTraP2 26.3.1", "known_error": "We have no test on magnets or on f bands, whose masses depend strongly on the functional."}, "notes": ["A carrier's mass is the harmonic mean over directions.", "The distance to the next band is the least at one k-point, among the states within 0.1 eV of the edge.", "A density-of-states mass is that of one band with both spins which would hold as many carriers.", "The moments are held in their order, which a real crystal may have lost at 300 K. Another order, even of nearly the same energy, can halve or double a heavy mass.", "In reality an actinide's 5f bands are much changed by spin–orbit coupling and by correlation, which are left out, so the figures for any edge that is made of them are only a rough guide.", "Coordinates of k are in the reciprocal axes of the conventional cell.", "The remaining notes are on the crystal's structure and ground state.", "A partly filled 5f shell has several states in r²SCAN, and a calculation can end in one that is up to 0.1 eV per atom above the lowest, with another gap and another ranking of the magnetic orders.", "The ground state's moments on neptunium are the spins alone, without the orbital moments that spin–orbit coupling brings. The real moments on neptunium, and their order, may be quite different, or they may vanish.", "r²SCAN puts the filled 5f levels of neptunium too high and the empty ones too low, so the real gap may be much wider than r²SCAN's.", "With spin–orbit coupling a gap in r²SCAN+rVV10 is usually too narrow, so it needn't be nearer the real one than the gap without.", "r²SCAN+rVV10 can choose the wrong magnetic order, or give one to a crystal that really has none."], "caution": "Some of these results are doubtful; see the notes after them.", "values": {"electron_mass_mₑ": 0.45, "electron_masses_by_direction_mₑ": {"along b": 0.23, "at 6° from the normal to the bc plane": 0.63, "at 6° from c": 1.4}, "electron_density_of_states_mass_mₑ": 0.47, "effective_density_of_conduction_states_at_300_K_per_cm3": 8e+18, "conduction_bottom_at": "zone-boundary point k = (0, 1, 0)", "distance_to_the_next_conduction_band_of_its_spin_eV": 0.22, "distance_to_the_conduction_bottom_of_the_other_spin_eV": 0.31, "hole_mass_mₑ": 0.73, "hole_masses_by_direction_mₑ": {"along b": 0.44, "along a": 0.55, "normal to the ab plane": 20}, "hole_density_of_states_mass_mₑ": 0.91, "effective_density_of_valence_states_at_300_K_per_cm3": 2.2e+19, "valence_top_at": "Γ", "distance_to_the_next_valence_band_of_its_spin_eV": 0.0, "distance_to_the_valence_top_of_the_other_spin_eV": 1.58}, "structure": {"cell": {"a": 7.201, "b": 12.31, "c": 8.02, "beta": 107.92}, "sites": [["K", "4g", 0, 0.1726, 0], ["Np", "4h", 0, 0.3337, 0.5], ["Hf", "2c", 0, 0, 0.5], ["Se", "4i", 0.2371, 0, 0.2972], ["Se", "8j", 0.226, 0.1546, 0.704]], "relaxed_in": "r²SCAN+rVV10", "starting_structure": "a calculated one from the Alexandria database"}, "ground_state": {"method": "r²SCAN+rVV10", "program": "dft", "energy_above_hull_meV_per_atom": 21, "magnetic_order": "ferromagnetic"}, "notes_on_the_results": {"notes": ["The gap of these bands, 0.51 eV, is well under HSE06's, 1.20, so a light band's mass is probably too light.", "The remaining notes are on the crystal's structure and ground state.", "The gap depends on the magnetic order: on the k-points of the final runs in r²SCAN+rVV10, an order with opposed spins at +1.4 meV per Np has a gap about 0.4 eV wider than the given order's."]}, "run_times": {"this_property": ["r²SCAN+rVV10 single point with band energies, 6 runs (11 atoms, 180 k-points, spin-polarised): from 2.9 min (bands at 55 k-points) to 4.8 min (bands at 296 k-points) on 16 vCPUs (Intel Xeon), summing to 24 min.", "BoltzTraP2, band interpolation and Boltzmann transport (11 atoms, 7 bands, 694 irreducible k-points): 35 s on 4 vCPUs (AMD EPYC).", "Together these used 6.3 vCPU-hours."]}}